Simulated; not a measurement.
{"series": "A free film of Hf0.5Zr0.5O2 with faces that come from the fluorite cube's {110}, 3 layers of cations thick, at its crystal's own lattice, bare", "what_changes": "the phase and its face", "about": "These values are gathered from the members' own records, and the series may have further members that aren't given here. A pair of members is compared in the methods that have both. The methods disagree on it if two put it in opposite orders, each by more than any stated margin, and it's otherwise too close to tell if one is within that margin. Signs are counted likewise. A percentage is null where the mean size is within the margin. Agreement between methods doesn't show that they're right.", "quantities": [{"quantity": "the mean surface energy of its two faces, in J/m²", "methods_and_checks": ["Single points, in VASP unless another code is named, on r²SCAN+rVV10 structures that the learned potential PET-MAD searched, at 0 K with static nuclei. One-shot HSE06 is HSE06's energy and levels on r²SCAN+rVV10's orbitals, without self-consistency. r²SCAN+rVV10's bare surface energies, as means over Wulff shapes, against 17 measured on oxides, nearly all by calorimetry on powders: 28% off on average (our mark is 25%), and 7 are too large in size; the changes between them are 79% off (mark 50%), and 37 of 49 go the right way. This missed our marks. The measurements disagree too: monoclinic ZrO2 has 3.45 J/m² by its heat of solution (Radha et al., 2009), and 1.93 by that of adsorbing water (Drazin and Castro, 2015). r²SCAN+rVV10's shifts of the outer atoms, against 18 from diffraction on TiO2, Al2O3, MgO and ZnO: 64% off on average (our mark is 40%), and 12 are too large in size; 16 of 18 have the right sign. This missed our marks. A search with twice the effort, from another seed, found a lower form, by over 0.02 J/m², in 0 of 40 bare films that keep their phase. The largest gain was 0.00 J/m², or 0% of their mean surface energy. The records give the forms so found, but a film with no such start may have missed as much."], "members": [{"member": "antipolar orthorhombic (Pbca), (011)", "note": "A film that we count as having left this phase is 0.24 J/m² lower in r²SCAN+rVV10. Any faces with which it leaves its phase are passed over, so its faces needn't be those that it has at other thicknesses. It was cut through a plane of cations, which left at least one face grooved or stepped, with its outer plane only partly filled. Its layers here are equal groups of cations in order of their heights as cut, and one may span two planes. It's so thin that our marks say little about its phase. Its cut leaves two unlike faces.", "r²SCAN+rVV10": 1.855, "r²SCAN": 1.607, "PBEsol": 1.497, "LDA": 1.742, "one-shot HSE06": 1.458, "HSE06": 1.453}, {"member": "antipolar orthorhombic (Pbca), (201)", "note": "A film that we count as having left this phase is 0.29 J/m² lower in r²SCAN+rVV10. Any faces with which it leaves its phase are passed over, so its faces needn't be those that it has at other thicknesses. It was cut through a plane of cations, which left at least one face grooved or stepped, with its outer plane only partly filled. Its layers here are equal groups of cations in order of their heights as cut, and one may span two planes. It's so thin that our marks say little about its phase. Its cut leaves two unlike faces.", "r²SCAN+rVV10": 1.957, "r²SCAN": 1.7, "PBEsol": 1.594, "LDA": 1.872, "one-shot HSE06": 1.533, "HSE06": 1.528}, {"member": "antipolar orthorhombic (Pbca), (210)", "note": "A film that we count as having left this phase is 0.12 J/m² lower in r²SCAN+rVV10. Any faces with which it leaves its phase are passed over, so its faces needn't be those that it has at other thicknesses. It was cut through a plane of cations, which left at least one face grooved or stepped, with its outer plane only partly filled. Its layers here are equal groups of cations in order of their heights as cut, and one may span two planes. It's so thin that our marks say little about its phase.", "r²SCAN+rVV10": 1.857, "r²SCAN": 1.621, "PBEsol": 1.494, "LDA": 1.717, "one-shot HSE06": 1.481, "HSE06": 1.477}, {"member": "monoclinic (P2₁/c), (-101)", "note": "It has left its phase, as it was cut."}, {"member": "monoclinic (P2₁/c), (011)", "note": "Its cut leaves two unlike faces.", "r²SCAN+rVV10": 1.97, "r²SCAN": 1.744, "PBEsol": 1.646, "LDA": 1.898, "one-shot HSE06": 1.616, "HSE06": 1.613}, {"member": "monoclinic (P2₁/c), (101)", "note": "It has left its phase, as it was cut."}, {"member": "monoclinic (P2₁/c), (110)", "note": "A film that we count as having left this phase is 0.16 J/m² lower in r²SCAN+rVV10. Any faces with which it leaves its phase are passed over, so its faces needn't be those that it has at other thicknesses. Its cut leaves two unlike faces.", "r²SCAN+rVV10": 2.126, "r²SCAN": 1.91, "PBEsol": 1.8, "LDA": 2.031, "one-shot HSE06": 1.793, "HSE06": 1.789}, {"member": "non-polar orthorhombic (Pbcn), (011)", "note": "A film that we count as having left this phase is 0.37 J/m² lower in r²SCAN+rVV10. Any faces with which it leaves its phase are passed over, so its faces needn't be those that it has at other thicknesses.", "r²SCAN+rVV10": 2.08, "r²SCAN": 1.866, "PBEsol": 1.719, "LDA": 1.953, "one-shot HSE06": 1.733, "HSE06": 1.728}, {"member": "non-polar orthorhombic (Pbcn), (101)", "note": "It has left its phase, as it was cut."}, {"member": "polar orthorhombic (Pca2₁), (011)", "note": "It has left its phase, as it was cut."}, {"member": "polar orthorhombic (Pca2₁), (101)", "note": "It has left its phase, as it was cut."}, {"member": "polar orthorhombic (Pca2₁), (110)", "note": "A film that we count as having left this phase is 0.29 J/m² lower in r²SCAN+rVV10. Any faces with which it leaves its phase are passed over, so its faces needn't be those that it has at other thicknesses. Its cut leaves two unlike faces.", "r²SCAN+rVV10": 2.165, "r²SCAN": 1.936, "PBEsol": 1.818, "LDA": 2.044, "one-shot HSE06": 1.81, "HSE06": 1.806}, {"member": "tetragonal (P4₂/nmc), (100)", "note": "It has left its phase, as it was cut."}, {"member": "tetragonal (P4₂/nmc), (112)", "note": "It keeps its phase only while its symmetry is held.", "r²SCAN+rVV10": 2.127, "r²SCAN": 1.888, "PBEsol": 1.778, "LDA": 2.031, "one-shot HSE06": 1.754, "HSE06": 1.751}], "agreement": {"margin": 0.02, "all methods": {"on_each_member's_sign": {"agree": 8, "disagree": 0}, "on_each_pair's_order": {"agree": 23, "disagree": 1, "too_close_to_tell": 4}}, "r²SCAN against r²SCAN+rVV10": {"on_each_member's_sign": {"agree": 8, "disagree": 0}, "on_each_pair's_order": {"agree": 25, "disagree": 0, "too_close_to_tell": 3}, "mean_difference": -0.233, "mean_absolute_difference_as_percent_of_the_mean_size": 11.6, "mean_absolute_difference_in_changes_between_members_as_percent_of_their_mean_size": 12.3}, "PBEsol against r²SCAN+rVV10": {"on_each_member's_sign": {"agree": 8, "disagree": 0}, "on_each_pair's_order": {"agree": 24, "disagree": 0, "too_close_to_tell": 4}, "mean_difference": -0.349, "mean_absolute_difference_as_percent_of_the_mean_size": 17.3, "mean_absolute_difference_in_changes_between_members_as_percent_of_their_mean_size": 12.3}, "LDA against r²SCAN+rVV10": {"on_each_member's_sign": {"agree": 8, "disagree": 0}, "on_each_pair's_order": {"agree": 23, "disagree": 0, "too_close_to_tell": 5}, "mean_difference": -0.106, "mean_absolute_difference_as_percent_of_the_mean_size": 5.3, "mean_absolute_difference_in_changes_between_members_as_percent_of_their_mean_size": 18.9}, "one-shot HSE06 against r²SCAN+rVV10": {"on_each_member's_sign": {"agree": 8, "disagree": 0}, "on_each_pair's_order": {"agree": 24, "disagree": 0, "too_close_to_tell": 4}, "mean_difference": -0.37, "mean_absolute_difference_as_percent_of_the_mean_size": 18.3, "mean_absolute_difference_in_changes_between_members_as_percent_of_their_mean_size": 23.5}, "HSE06 against r²SCAN+rVV10": {"on_each_member's_sign": {"agree": 8, "disagree": 0}, "on_each_pair's_order": {"agree": 24, "disagree": 0, "too_close_to_tell": 4}, "mean_difference": -0.374, "mean_absolute_difference_as_percent_of_the_mean_size": 18.5, "mean_absolute_difference_in_changes_between_members_as_percent_of_their_mean_size": 23.7}}}, {"quantity": "the film's energy over the compound's usual crystal, in meV per cation", "methods_and_checks": ["Single points, in VASP unless another code is named, on r²SCAN+rVV10 structures that the learned potential PET-MAD searched, at 0 K with static nuclei. One-shot HSE06 is HSE06's energy and levels on r²SCAN+rVV10's orbitals, without self-consistency. r²SCAN+rVV10's bare surface energies, as means over Wulff shapes, against 17 measured on oxides, nearly all by calorimetry on powders: 28% off on average (our mark is 25%), and 7 are too large in size; the changes between them are 79% off (mark 50%), and 37 of 49 go the right way. This missed our marks. The measurements disagree too: monoclinic ZrO2 has 3.45 J/m² by its heat of solution (Radha et al., 2009), and 1.93 by that of adsorbing water (Drazin and Castro, 2015). r²SCAN+rVV10's shifts of the outer atoms, against 18 from diffraction on TiO2, Al2O3, MgO and ZnO: 64% off on average (our mark is 40%), and 12 are too large in size; 16 of 18 have the right sign. This missed our marks. A search with twice the effort, from another seed, found a lower form, by over 0.02 J/m², in 0 of 40 bare films that keep their phase. The largest gain was 0.00 J/m², or 0% of their mean surface energy. The records give the forms so found, but a film with no such start may have missed as much."], "members": [{"member": "antipolar orthorhombic (Pbca), (011)", "note": "A film that we count as having left this phase is 0.24 J/m² lower in r²SCAN+rVV10. Any faces with which it leaves its phase are passed over, so its faces needn't be those that it has at other thicknesses. It was cut through a plane of cations, which left at least one face grooved or stepped, with its outer plane only partly filled. Its layers here are equal groups of cations in order of their heights as cut, and one may span two planes. It's so thin that our marks say little about its phase. Its cut leaves two unlike faces.", "r²SCAN+rVV10": 1430.7, "r²SCAN": 1261.5, "PBEsol": 1177.7, "LDA": 1350.0, "one-shot HSE06": 1162.0, "HSE06": 1159.4}, {"member": "antipolar orthorhombic (Pbca), (201)", "note": "A film that we count as having left this phase is 0.29 J/m² lower in r²SCAN+rVV10. Any faces with which it leaves its phase are passed over, so its faces needn't be those that it has at other thicknesses. It was cut through a plane of cations, which left at least one face grooved or stepped, with its outer plane only partly filled. Its layers here are equal groups of cations in order of their heights as cut, and one may span two planes. It's so thin that our marks say little about its phase. Its cut leaves two unlike faces.", "r²SCAN+rVV10": 1541.4, "r²SCAN": 1360.8, "PBEsol": 1278.2, "LDA": 1480.6, "one-shot HSE06": 1244.9, "HSE06": 1242.2}, {"member": "antipolar orthorhombic (Pbca), (210)", "note": "A film that we count as having left this phase is 0.12 J/m² lower in r²SCAN+rVV10. Any faces with which it leaves its phase are passed over, so its faces needn't be those that it has at other thicknesses. It was cut through a plane of cations, which left at least one face grooved or stepped, with its outer plane only partly filled. Its layers here are equal groups of cations in order of their heights as cut, and one may span two planes. It's so thin that our marks say little about its phase.", "r²SCAN+rVV10": 1440.2, "r²SCAN": 1279.5, "PBEsol": 1182.1, "LDA": 1338.1, "one-shot HSE06": 1186.1, "HSE06": 1183.9}, {"member": "monoclinic (P2₁/c), (-101)", "note": "It has left its phase, as it was cut.", "r²SCAN+rVV10": 1144.2, "r²SCAN": 991.2, "PBEsol": 908.7, "LDA": 1055.0, "one-shot HSE06": 895.0, "HSE06": 892.1}, {"member": "monoclinic (P2₁/c), (011)", "note": "Its cut leaves two unlike faces.", "r²SCAN+rVV10": 1540.9, "r²SCAN": 1364.3, "PBEsol": 1287.4, "LDA": 1484.8, "one-shot HSE06": 1264.2, "HSE06": 1261.3}, {"member": "monoclinic (P2₁/c), (101)", "note": "It has left its phase, as it was cut.", "r²SCAN+rVV10": 1241.4, "r²SCAN": 1054.2, "PBEsol": 993.5, "LDA": 1226.2, "one-shot HSE06": 937.7, "HSE06": 939.1}, {"member": "monoclinic (P2₁/c), (110)", "note": "A film that we count as having left this phase is 0.16 J/m² lower in r²SCAN+rVV10. Any faces with which it leaves its phase are passed over, so its faces needn't be those that it has at other thicknesses. Its cut leaves two unlike faces.", "r²SCAN+rVV10": 1689.7, "r²SCAN": 1517.9, "PBEsol": 1430.7, "LDA": 1614.5, "one-shot HSE06": 1424.7, "HSE06": 1422.1}, {"member": "non-polar orthorhombic (Pbcn), (011)", "note": "A film that we count as having left this phase is 0.37 J/m² lower in r²SCAN+rVV10. Any faces with which it leaves its phase are passed over, so its faces needn't be those that it has at other thicknesses.", "r²SCAN+rVV10": 1784.8, "r²SCAN": 1590.0, "PBEsol": 1512.4, "LDA": 1746.6, "one-shot HSE06": 1459.2, "HSE06": 1457.0}, {"member": "non-polar orthorhombic (Pbcn), (101)", "note": "It has left its phase, as it was cut.", "r²SCAN+rVV10": 1413.8, "r²SCAN": 1218.0, "PBEsol": 1163.8, "LDA": 1400.6, "one-shot HSE06": 1101.3, "HSE06": 1100.8}, {"member": "polar orthorhombic (Pca2₁), (011)", "note": "It has left its phase, as it was cut.", "r²SCAN+rVV10": 1390.8, "r²SCAN": 1215.2, "PBEsol": 1144.8, "LDA": 1346.5, "one-shot HSE06": 1114.0, "HSE06": 1111.8}, {"member": "polar orthorhombic (Pca2₁), (101)", "note": "It has left its phase, as it was cut.", "r²SCAN+rVV10": 1486.5, "r²SCAN": 1318.4, "PBEsol": 1244.0, "LDA": 1430.0, "one-shot HSE06": 1218.4, "HSE06": 1217.0}, {"member": "polar orthorhombic (Pca2₁), (110)", "note": "A film that we count as having left this phase is 0.29 J/m² lower in r²SCAN+rVV10. Any faces with which it leaves its phase are passed over, so its faces needn't be those that it has at other thicknesses. Its cut leaves two unlike faces.", "r²SCAN+rVV10": 1697.9, "r²SCAN": 1538.0, "PBEsol": 1448.4, "LDA": 1609.0, "one-shot HSE06": 1453.3, "HSE06": 1450.5}, {"member": "tetragonal (P4₂/nmc), (100)", "note": "It has left its phase, as it was cut.", "r²SCAN+rVV10": 1361.2, "r²SCAN": 1185.1, "PBEsol": 1124.9, "LDA": 1338.3, "one-shot HSE06": 1080.1, "HSE06": 1079.4}, {"member": "tetragonal (P4₂/nmc), (112)", "note": "It keeps its phase only while its symmetry is held.", "r²SCAN+rVV10": 1717.9, "r²SCAN": 1554.4, "PBEsol": 1462.9, "LDA": 1634.5, "one-shot HSE06": 1463.8, "HSE06": 1460.7}], "agreement": {"margin": 3.0, "all methods": {"on_each_member's_sign": {"agree": 14, "disagree": 0}, "on_each_pair's_order": {"agree": 82, "disagree": 7, "too_close_to_tell": 2}}, "r²SCAN against r²SCAN+rVV10": {"on_each_member's_sign": {"agree": 14, "disagree": 0}, "on_each_pair's_order": {"agree": 89, "disagree": 0, "too_close_to_tell": 2}, "mean_difference": -174.0, "mean_absolute_difference_as_percent_of_the_mean_size": 11.7, "mean_absolute_difference_in_changes_between_members_as_percent_of_their_mean_size": 6.9}, "PBEsol against r²SCAN+rVV10": {"on_each_member's_sign": {"agree": 14, "disagree": 0}, "on_each_pair's_order": {"agree": 90, "disagree": 0, "too_close_to_tell": 1}, "mean_difference": -252.0, "mean_absolute_difference_as_percent_of_the_mean_size": 16.9, "mean_absolute_difference_in_changes_between_members_as_percent_of_their_mean_size": 5.4}, "LDA against r²SCAN+rVV10": {"on_each_member's_sign": {"agree": 14, "disagree": 0}, "on_each_pair's_order": {"agree": 84, "disagree": 5, "too_close_to_tell": 2}, "mean_difference": -59.1, "mean_absolute_difference_as_percent_of_the_mean_size": 4.0, "mean_absolute_difference_in_changes_between_members_as_percent_of_their_mean_size": 15.9}, "one-shot HSE06 against r²SCAN+rVV10": {"on_each_member's_sign": {"agree": 14, "disagree": 0}, "on_each_pair's_order": {"agree": 88, "disagree": 2, "too_close_to_tell": 1}, "mean_difference": -277.0, "mean_absolute_difference_as_percent_of_the_mean_size": 18.6, "mean_absolute_difference_in_changes_between_members_as_percent_of_their_mean_size": 13.2}, "HSE06 against r²SCAN+rVV10": {"on_each_member's_sign": {"agree": 14, "disagree": 0}, "on_each_pair's_order": {"agree": 88, "disagree": 2, "too_close_to_tell": 1}, "mean_difference": -279.0, "mean_absolute_difference_as_percent_of_the_mean_size": 18.7, "mean_absolute_difference_in_changes_between_members_as_percent_of_their_mean_size": 12.8}}}, {"quantity": "the film's gap, in eV", "methods_and_checks": ["Single points, in VASP unless another code is named, on r²SCAN+rVV10 structures that the learned potential PET-MAD searched, at 0 K with static nuclei. One-shot HSE06 is HSE06's energy and levels on r²SCAN+rVV10's orbitals, without self-consistency. The crystals' ionisation energies in HSE06, one-shot or self-consistent, against 9 from photoemission on oxides and GaN: 7% off on average (our mark is 10%), and 3 are too large in size; the changes between them are 71% off (mark 50%), and 24 of 27 go the right way. This missed our marks. A search with twice the effort, from another seed, found a lower form, by over 0.02 J/m², in 0 of 40 bare films that keep their phase. The largest gain was 0.00 J/m², or 0% of their mean surface energy. The records give the forms so found, but a film with no such start may have missed as much. One-shot gaps are wider than self-consistent ones by 10% in TiO2, 32% in CeO2, and within 5% of them in our other compounds that had both."], "members": [{"member": "antipolar orthorhombic (Pbca), (011)", "note": "A film that we count as having left this phase is 0.24 J/m² lower in r²SCAN+rVV10. Any faces with which it leaves its phase are passed over, so its faces needn't be those that it has at other thicknesses. It was cut through a plane of cations, which left at least one face grooved or stepped, with its outer plane only partly filled. Its layers here are equal groups of cations in order of their heights as cut, and one may span two planes. It's so thin that our marks say little about its phase. Its cut leaves two unlike faces.", "r²SCAN+rVV10": 3.79, "one-shot HSE06": 4.97, "HSE06": 4.87}, {"member": "antipolar orthorhombic (Pbca), (201)", "note": "A film that we count as having left this phase is 0.29 J/m² lower in r²SCAN+rVV10. Any faces with which it leaves its phase are passed over, so its faces needn't be those that it has at other thicknesses. It was cut through a plane of cations, which left at least one face grooved or stepped, with its outer plane only partly filled. Its layers here are equal groups of cations in order of their heights as cut, and one may span two planes. It's so thin that our marks say little about its phase. Its cut leaves two unlike faces.", "r²SCAN+rVV10": 3.18, "one-shot HSE06": 4.36, "HSE06": 4.18}, {"member": "antipolar orthorhombic (Pbca), (210)", "note": "A film that we count as having left this phase is 0.12 J/m² lower in r²SCAN+rVV10. Any faces with which it leaves its phase are passed over, so its faces needn't be those that it has at other thicknesses. It was cut through a plane of cations, which left at least one face grooved or stepped, with its outer plane only partly filled. Its layers here are equal groups of cations in order of their heights as cut, and one may span two planes. It's so thin that our marks say little about its phase.", "r²SCAN+rVV10": 3.86, "one-shot HSE06": 5.07, "HSE06": 4.98}, {"member": "monoclinic (P2₁/c), (-101)", "note": "It has left its phase, as it was cut.", "r²SCAN+rVV10": 4.25, "one-shot HSE06": 5.46, "HSE06": 5.36}, {"member": "monoclinic (P2₁/c), (011)", "note": "Its cut leaves two unlike faces.", "r²SCAN+rVV10": 3.83, "one-shot HSE06": 4.97, "HSE06": 4.84}, {"member": "monoclinic (P2₁/c), (101)", "note": "It has left its phase, as it was cut.", "r²SCAN+rVV10": 5.03, "one-shot HSE06": 6.28, "HSE06": 6.16}, {"member": "monoclinic (P2₁/c), (110)", "note": "A film that we count as having left this phase is 0.16 J/m² lower in r²SCAN+rVV10. Any faces with which it leaves its phase are passed over, so its faces needn't be those that it has at other thicknesses. Its cut leaves two unlike faces.", "r²SCAN+rVV10": 3.52, "one-shot HSE06": 4.53, "HSE06": 4.4}, {"member": "non-polar orthorhombic (Pbcn), (011)", "note": "A film that we count as having left this phase is 0.37 J/m² lower in r²SCAN+rVV10. Any faces with which it leaves its phase are passed over, so its faces needn't be those that it has at other thicknesses.", "r²SCAN+rVV10": 3.9, "one-shot HSE06": 4.95, "HSE06": 4.83}, {"member": "non-polar orthorhombic (Pbcn), (101)", "note": "It has left its phase, as it was cut.", "r²SCAN+rVV10": 4.35, "one-shot HSE06": 5.53, "HSE06": 5.42}, {"member": "polar orthorhombic (Pca2₁), (011)", "note": "It has left its phase, as it was cut.", "r²SCAN+rVV10": 4.09, "one-shot HSE06": 5.3, "HSE06": 5.13}, {"member": "polar orthorhombic (Pca2₁), (101)", "note": "It has left its phase, as it was cut.", "r²SCAN+rVV10": 3.88, "one-shot HSE06": 5.07, "HSE06": 4.96}, {"member": "polar orthorhombic (Pca2₁), (110)", "note": "A film that we count as having left this phase is 0.29 J/m² lower in r²SCAN+rVV10. Any faces with which it leaves its phase are passed over, so its faces needn't be those that it has at other thicknesses. Its cut leaves two unlike faces.", "r²SCAN+rVV10": 3.35, "one-shot HSE06": 4.31, "HSE06": 4.2}, {"member": "tetragonal (P4₂/nmc), (100)", "note": "It has left its phase, as it was cut.", "r²SCAN+rVV10": 4.58, "one-shot HSE06": 5.76, "HSE06": 5.64}, {"member": "tetragonal (P4₂/nmc), (112)", "note": "It keeps its phase only while its symmetry is held.", "r²SCAN+rVV10": 3.81, "one-shot HSE06": 5.02, "HSE06": 4.89}], "agreement": {"margin": 0.05, "all methods": {"on_each_member's_sign": {"agree": 14, "disagree": 0}, "on_each_pair's_order": {"agree": 77, "disagree": 1, "too_close_to_tell": 13}}, "one-shot HSE06 against r²SCAN+rVV10": {"on_each_member's_sign": {"agree": 14, "disagree": 0}, "on_each_pair's_order": {"agree": 77, "disagree": 1, "too_close_to_tell": 13}, "mean_difference": 1.15, "mean_absolute_difference_as_percent_of_the_mean_size": 29.2, "mean_absolute_difference_in_changes_between_members_as_percent_of_their_mean_size": 16.2}, "HSE06 against r²SCAN+rVV10": {"on_each_member's_sign": {"agree": 14, "disagree": 0}, "on_each_pair's_order": {"agree": 78, "disagree": 1, "too_close_to_tell": 12}, "mean_difference": 1.03, "mean_absolute_difference_as_percent_of_the_mean_size": 26.1, "mean_absolute_difference_in_changes_between_members_as_percent_of_their_mean_size": 17.9}}}, {"quantity": "the crystal's ionisation energy through the film's faces, as their mean, in eV", "methods_and_checks": ["Single points, in VASP unless another code is named, on r²SCAN+rVV10 structures that the learned potential PET-MAD searched, at 0 K with static nuclei. One-shot HSE06 is HSE06's energy and levels on r²SCAN+rVV10's orbitals, without self-consistency. The crystals' ionisation energies in HSE06, one-shot or self-consistent, against 9 from photoemission on oxides and GaN: 7% off on average (our mark is 10%), and 3 are too large in size; the changes between them are 71% off (mark 50%), and 24 of 27 go the right way. This missed our marks. A search with twice the effort, from another seed, found a lower form, by over 0.02 J/m², in 0 of 40 bare films that keep their phase. The largest gain was 0.00 J/m², or 0% of their mean surface energy. The records give the forms so found, but a film with no such start may have missed as much. One-shot gaps are wider than self-consistent ones by 10% in TiO2, 32% in CeO2, and within 5% of them in our other compounds that had both."], "members": [{"member": "antipolar orthorhombic (Pbca), (011)", "note": "A film that we count as having left this phase is 0.24 J/m² lower in r²SCAN+rVV10. Any faces with which it leaves its phase are passed over, so its faces needn't be those that it has at other thicknesses. It was cut through a plane of cations, which left at least one face grooved or stepped, with its outer plane only partly filled. Its layers here are equal groups of cations in order of their heights as cut, and one may span two planes. It's so thin that our marks say little about its phase. Its cut leaves two unlike faces.", "r²SCAN+rVV10": 6.66, "one-shot HSE06": 7.42, "HSE06": 7.38}, {"member": "antipolar orthorhombic (Pbca), (201)", "note": "A film that we count as having left this phase is 0.29 J/m² lower in r²SCAN+rVV10. Any faces with which it leaves its phase are passed over, so its faces needn't be those that it has at other thicknesses. It was cut through a plane of cations, which left at least one face grooved or stepped, with its outer plane only partly filled. Its layers here are equal groups of cations in order of their heights as cut, and one may span two planes. It's so thin that our marks say little about its phase. Its cut leaves two unlike faces.", "r²SCAN+rVV10": 7.48, "one-shot HSE06": 8.25, "HSE06": 8.26}, {"member": "antipolar orthorhombic (Pbca), (210)", "note": "A film that we count as having left this phase is 0.12 J/m² lower in r²SCAN+rVV10. Any faces with which it leaves its phase are passed over, so its faces needn't be those that it has at other thicknesses. It was cut through a plane of cations, which left at least one face grooved or stepped, with its outer plane only partly filled. Its layers here are equal groups of cations in order of their heights as cut, and one may span two planes. It's so thin that our marks say little about its phase.", "r²SCAN+rVV10": 6.8, "one-shot HSE06": 7.56, "HSE06": 7.53}, {"member": "monoclinic (P2₁/c), (-101)", "note": "It has left its phase, as it was cut."}, {"member": "monoclinic (P2₁/c), (011)", "note": "Its cut leaves two unlike faces.", "r²SCAN+rVV10": 6.81, "one-shot HSE06": 7.55, "HSE06": 7.51}, {"member": "monoclinic (P2₁/c), (101)", "note": "It has left its phase, as it was cut."}, {"member": "monoclinic (P2₁/c), (110)", "note": "A film that we count as having left this phase is 0.16 J/m² lower in r²SCAN+rVV10. Any faces with which it leaves its phase are passed over, so its faces needn't be those that it has at other thicknesses. Its cut leaves two unlike faces.", "r²SCAN+rVV10": 5.96, "one-shot HSE06": 6.69, "HSE06": 6.61}, {"member": "non-polar orthorhombic (Pbcn), (011)", "note": "A film that we count as having left this phase is 0.37 J/m² lower in r²SCAN+rVV10. Any faces with which it leaves its phase are passed over, so its faces needn't be those that it has at other thicknesses.", "r²SCAN+rVV10": 6.91, "one-shot HSE06": 7.67, "HSE06": 7.64}, {"member": "non-polar orthorhombic (Pbcn), (101)", "note": "It has left its phase, as it was cut."}, {"member": "polar orthorhombic (Pca2₁), (011)", "note": "It has left its phase, as it was cut."}, {"member": "polar orthorhombic (Pca2₁), (101)", "note": "It has left its phase, as it was cut."}, {"member": "polar orthorhombic (Pca2₁), (110)", "note": "A film that we count as having left this phase is 0.29 J/m² lower in r²SCAN+rVV10. Any faces with which it leaves its phase are passed over, so its faces needn't be those that it has at other thicknesses. Its cut leaves two unlike faces.", "r²SCAN+rVV10": 5.88, "one-shot HSE06": 6.63, "HSE06": 6.55}, {"member": "tetragonal (P4₂/nmc), (100)", "note": "It has left its phase, as it was cut."}, {"member": "tetragonal (P4₂/nmc), (112)", "note": "It keeps its phase only while its symmetry is held.", "r²SCAN+rVV10": 6.56, "one-shot HSE06": 7.27, "HSE06": 7.24}], "agreement": {"margin": 0.05, "all methods": {"on_each_member's_sign": {"agree": 8, "disagree": 0}, "on_each_pair's_order": {"agree": 27, "disagree": 0, "too_close_to_tell": 1}}, "one-shot HSE06 against r²SCAN+rVV10": {"on_each_member's_sign": {"agree": 8, "disagree": 0}, "on_each_pair's_order": {"agree": 27, "disagree": 0, "too_close_to_tell": 1}, "mean_difference": 0.747, "mean_absolute_difference_as_percent_of_the_mean_size": 11.3, "mean_absolute_difference_in_changes_between_members_as_percent_of_their_mean_size": 3.8}, "HSE06 against r²SCAN+rVV10": {"on_each_member's_sign": {"agree": 8, "disagree": 0}, "on_each_pair's_order": {"agree": 27, "disagree": 0, "too_close_to_tell": 1}, "mean_difference": 0.708, "mean_absolute_difference_as_percent_of_the_mean_size": 10.7, "mean_absolute_difference_in_changes_between_members_as_percent_of_their_mean_size": 8.2}}}, {"quantity": "the mean surface stress, in N/m", "methods_and_checks": ["Single points, in VASP unless another code is named, on r²SCAN+rVV10 structures that the learned potential PET-MAD searched, at 0 K with static nuclei. One-shot HSE06 is HSE06's energy and levels on r²SCAN+rVV10's orbitals, without self-consistency. It hasn't been checked against measurements. A search with twice the effort, from another seed, found a lower form, by over 0.02 J/m², in 0 of 40 bare films that keep their phase. The largest gain was 0.00 J/m², or 0% of their mean surface energy. The records give the forms so found, but a film with no such start may have missed as much."], "members": [{"member": "antipolar orthorhombic (Pbca), (011)", "note": "A film that we count as having left this phase is 0.24 J/m² lower in r²SCAN+rVV10. Any faces with which it leaves its phase are passed over, so its faces needn't be those that it has at other thicknesses. It was cut through a plane of cations, which left at least one face grooved or stepped, with its outer plane only partly filled. Its layers here are equal groups of cations in order of their heights as cut, and one may span two planes. It's so thin that our marks say little about its phase. Its cut leaves two unlike faces.", "r²SCAN+rVV10": 0.73}, {"member": "antipolar orthorhombic (Pbca), (201)", "note": "A film that we count as having left this phase is 0.29 J/m² lower in r²SCAN+rVV10. Any faces with which it leaves its phase are passed over, so its faces needn't be those that it has at other thicknesses. It was cut through a plane of cations, which left at least one face grooved or stepped, with its outer plane only partly filled. Its layers here are equal groups of cations in order of their heights as cut, and one may span two planes. It's so thin that our marks say little about its phase. Its cut leaves two unlike faces.", "r²SCAN+rVV10": 0.32}, {"member": "antipolar orthorhombic (Pbca), (210)", "note": "A film that we count as having left this phase is 0.12 J/m² lower in r²SCAN+rVV10. Any faces with which it leaves its phase are passed over, so its faces needn't be those that it has at other thicknesses. It was cut through a plane of cations, which left at least one face grooved or stepped, with its outer plane only partly filled. Its layers here are equal groups of cations in order of their heights as cut, and one may span two planes. It's so thin that our marks say little about its phase.", "r²SCAN+rVV10": 0.22}, {"member": "monoclinic (P2₁/c), (-101)", "note": "It has left its phase, as it was cut."}, {"member": "monoclinic (P2₁/c), (011)", "note": "Its cut leaves two unlike faces.", "r²SCAN+rVV10": 1.82}, {"member": "monoclinic (P2₁/c), (101)", "note": "It has left its phase, as it was cut."}, {"member": "monoclinic (P2₁/c), (110)", "note": "A film that we count as having left this phase is 0.16 J/m² lower in r²SCAN+rVV10. Any faces with which it leaves its phase are passed over, so its faces needn't be those that it has at other thicknesses. Its cut leaves two unlike faces.", "r²SCAN+rVV10": 2.14}, {"member": "non-polar orthorhombic (Pbcn), (011)", "note": "A film that we count as having left this phase is 0.37 J/m² lower in r²SCAN+rVV10. Any faces with which it leaves its phase are passed over, so its faces needn't be those that it has at other thicknesses.", "r²SCAN+rVV10": 0.06}, {"member": "non-polar orthorhombic (Pbcn), (101)", "note": "It has left its phase, as it was cut."}, {"member": "polar orthorhombic (Pca2₁), (011)", "note": "It has left its phase, as it was cut."}, {"member": "polar orthorhombic (Pca2₁), (101)", "note": "It has left its phase, as it was cut."}, {"member": "polar orthorhombic (Pca2₁), (110)", "note": "A film that we count as having left this phase is 0.29 J/m² lower in r²SCAN+rVV10. Any faces with which it leaves its phase are passed over, so its faces needn't be those that it has at other thicknesses. Its cut leaves two unlike faces.", "r²SCAN+rVV10": 1.06}, {"member": "tetragonal (P4₂/nmc), (100)", "note": "It has left its phase, as it was cut."}, {"member": "tetragonal (P4₂/nmc), (112)", "note": "It keeps its phase only while its symmetry is held.", "r²SCAN+rVV10": 0.58}]}, {"quantity": "the vacuum's level beside the polarisation's negative face, over that beside its positive one, in eV", "methods_and_checks": ["Single points, in VASP unless another code is named, on r²SCAN+rVV10 structures that the learned potential PET-MAD searched, at 0 K with static nuclei. One-shot HSE06 is HSE06's energy and levels on r²SCAN+rVV10's orbitals, without self-consistency. It hasn't been checked against measurements. A search with twice the effort, from another seed, found a lower form, by over 0.02 J/m², in 0 of 40 bare films that keep their phase. The largest gain was 0.00 J/m², or 0% of their mean surface energy. The records give the forms so found, but a film with no such start may have missed as much."], "members": [{"member": "polar orthorhombic (Pca2₁), (011)", "note": "It has left its phase, as it was cut.", "r²SCAN+rVV10": 1.42, "r²SCAN": 1.42, "PBEsol": 1.31, "LDA": 1.31}, {"member": "polar orthorhombic (Pca2₁), (101)", "note": "It has left its phase, as it was cut.", "r²SCAN+rVV10": -0.07, "r²SCAN": -0.07, "PBEsol": -0.07, "LDA": -0.07}], "agreement": {"margin": 0.05, "all methods": {"on_each_member's_sign": {"agree": 2, "disagree": 0}, "on_each_pair's_order": {"agree": 1, "disagree": 0}}, "r²SCAN against r²SCAN+rVV10": {"on_each_member's_sign": {"agree": 2, "disagree": 0}, "on_each_pair's_order": {"agree": 1, "disagree": 0}, "mean_difference": 0.0, "mean_absolute_difference_as_percent_of_the_mean_size": 0.0, "mean_absolute_difference_in_changes_between_members_as_percent_of_their_mean_size": 0.0}, "PBEsol against r²SCAN+rVV10": {"on_each_member's_sign": {"agree": 2, "disagree": 0}, "on_each_pair's_order": {"agree": 1, "disagree": 0}, "mean_difference": -0.055, "mean_absolute_difference_as_percent_of_the_mean_size": 7.4, "mean_absolute_difference_in_changes_between_members_as_percent_of_their_mean_size": 7.4}, "LDA against r²SCAN+rVV10": {"on_each_member's_sign": {"agree": 2, "disagree": 0}, "on_each_pair's_order": {"agree": 1, "disagree": 0}, "mean_difference": -0.055, "mean_absolute_difference_as_percent_of_the_mean_size": 7.4, "mean_absolute_difference_in_changes_between_members_as_percent_of_their_mean_size": 7.4}}}]}